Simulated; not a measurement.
{"formula": "LuNi4Au", "space_group": "F-43m", "property": "optical response and colour of a metal", "method": {"name": "r²SCAN", "program": "dft", "known_error": "In our tests on 21 metals, its reflectance near 633 nm missed the measured one by 4 percentage points in the median, but by 19 to 28 in copper, TiN and AuAl₂, and in an earlier test by 38 in VN."}, "notes": ["The spectrum is that of independent particles, without local fields or spin–orbit coupling. The free electrons' damping isn't calculated, but taken as 0.1 eV. The transitions between bands are smeared by 0.1 eV, and their lifetimes, which would smooth peaks and dips, are left out.", "A reflectance is a flat surface's at normal incidence, and the colour is that of its mirror reflection in daylight. They and ε are means over polarisations. The film is free-standing and has that mean ε, and the sunlight is AM1.5G. The sphere is far smaller than the wavelength, and a value for a range is a mean over photon energy.", "These are the figures of the magnetic order that is given, and can change much with that order. The plasma energy and colour can be far off if the moments are false.", "The lowest plasmon is taken as the first energy at which ε₁ rises through zero with an ε₂ under 2, or under 5 if that zero is sharp."], "caution": "The crystal's structure or ground state is in some doubt; see the notes after the results.", "values": {"unscreened_plasma_energy_of_free_electrons_eV": 3.35, "lowest_plasmon_eV": null, "interband_onset_eV": null, "reflectance_percent": {"450 nm": 59, "550 nm": 64, "633 nm": 67, "650 nm": 67}, "permittivity_at_633_nm": {"ε1": -11, "ε2": 24}, "interband_ε2": {"0.5 eV": 71, "0.75 eV": 54, "1 eV": 58, "1.25 eV": 41, "1.5 eV": 38, "2 eV": 23, "3 eV": 7.8, "5 eV": 6.4}, "plasmonic_quality_−ε1/ε2_at_633_nm": 0.47, "colour_CIELAB": {"L*": 84, "a*": -1, "b*": 6, "C*": 6}, "sunlight_absorbed_by_an_opaque_piece_percent": 36, "daylight_through_a_10_nm_film_percent": 23, "absorption_of_a_small_sphere_in_water_um2_per_um3": {"400 to 700 nm": 20, "700 to 1350 nm": 3.6}, "mean_interband_ε2_from_800_to_2500_nm": 50}, "structure": {"cell": {"a": 6.855}, "sites": [["Lu", "4a", 0, 0, 0], ["Ni", "16e", 0.6242, 0.6242, 0.6242], ["Au", "4c", 0.25, 0.25, 0.25]], "relaxed_in": "r²SCAN", "starting_structure": "a calculated one from the Materials Project"}, "ground_state": {"method": "r²SCAN", "program": "dft", "energy_above_hull_meV_per_atom": 4, "magnetic_order": "ferromagnetic"}, "notes_on_the_results": {"notes": ["The mean ε₁ first rises through zero at 0.65 eV, but with an ε₂ of 59 that is too damped to count as a plasmon. The mean ε has no plasmon up to 24 eV.", "Up to 8 eV, the mean ε₂ of the transitions between bands has a local peak of 8.4 at 5.9 eV. It is already over 1 at 0.3 eV, the lowest energy that is looked at, so no onset is given.", "The absorption of a small sphere of it in water has no strong, clear peak between 0.5 and 5 eV, but rises to 68 μm² per μm³ by 5 eV. The sphere's plasmon needs ε₁ near −3.5 and a small ε₂.", "The remaining notes are on the crystal's structure and ground state.", "DFT often gives a metal weak moments that the real one lacks, so this one's may not be real."]}, "run_times": {"this_property": ["r²SCAN single point with independent-particle optics (6 atoms, 10×10×10 k-mesh, 51 empty bands, spin-polarised): 6.4 min on 4 vCPUs (AMD EPYC)."]}}